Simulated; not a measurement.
{"material": "amorphous Sb₂₀Si₁₃Te₃₅Se₃₂", "nominal_atomic_percent": {"Sb": 20.0, "Se": 32.0, "Si": 13.0, "Te": 35.0}, "how_its_cells_were_made": "A learned potential (a NEP) cooled 6 melts of about 100 atoms (starting temperature 1200 K) at 0.7 K/ps, under 0.3 GPa, and another, PET-MAD, annealed them. VASP, in r²SCAN+rVV10 without spin, then relaxed each glass's atoms and volume at 0 K. The melts were cooled under a load, which was chosen to bring six trial glasses near their measured densities. So fast a quench leaves more disorder than a real glass has, and the composition may really crystallise or unmix.", "cell": "Number 4 of 6. One cell's values scatter about the glass's.", "atoms_in_the_cell": {"Sb": 20, "Se": 32, "Si": 13, "Te": 35}, "structure": {"method": "A learned potential's quench, last relaxed in r²SCAN+rVV10 by our DFT code.", "cubic_cell_side_angstrom": 14.957, "positions_angstrom": {"Sb": [[8.1, 11.87, 1.71], [1.26, 6.11, 5.23], [7.53, 7.89, 3.36], [12.99, 14.74, 2.07], [4.97, 2.55, 14.65], [11.06, 9.23, 1.28], [5.26, 7.76, 6.59], [10.23, 10.75, 10.14], [4.35, 9.19, 14.61], [11.65, 6.96, 14.17], [3.74, 9.93, 9.64], [12.77, 0.69, 7.61], [1.97, 12.24, 11.55], [10.69, 9.62, 5.53], [4.01, 11.04, 5.1], [3.07, 6.01, 9.88], [0.98, 7.8, 14.1], [1.71, 13.54, 3.33], [13.52, 7.06, 8.44], [1.42, 1.48, 14.6]], "Se": [[8.95, 3.38, 7.15], [13.88, 5.69, 4.06], [5.09, 7.7, 9.79], [9.14, 4.49, 10.52], [3.88, 0.76, 1.72], [6.43, 14.45, 7.61], [2.27, 10.98, 3.23], [11.77, 14.9, 14.7], [9.54, 3.49, 3.5], [10.92, 13.12, 11.19], [9.62, 0.68, 9.57], [14.45, 13.23, 4.81], [6.18, 2.5, 4.83], [6.97, 13.69, 10.99], [13.77, 8.95, 6.53], [5.6, 12.38, 1.02], [0.41, 11.94, 8.26], [5.97, 10.97, 8.53], [7.64, 0.59, 1.79], [11.32, 6.07, 7.39], [6.19, 2.31, 9.77], [2.64, 3.74, 14.9], [3.39, 7.13, 13.34], [5.91, 13.9, 4.31], [9.26, 0.14, 5.19], [13.02, 5.31, 0.66], [12.65, 11.27, 13.9], [1.49, 6.67, 1.46], [8.95, 12.56, 14.25], [11.28, 12.06, 2.17], [0.42, 0.72, 7.61], [2.94, 13.63, 6.07]], "Si": [[5.64, 14.39, 2.07], [7.36, 0.41, 9.46], [0.76, 13.59, 6.65], [5.58, 13.07, 9.24], [14.24, 6.67, 2.07], [7.35, 0.68, 4.06], [9.99, 2.3, 5.41], [7.4, 4.23, 3.96], [10.01, 2.88, 9.12], [11.1, 12.72, 14.95], [12.87, 12.24, 11.82], [13.44, 10.81, 7.82], [7.39, 3.3, 11.46]], "Te": [[7.37, 8.47, 11.69], [14.4, 2.38, 1.71], [8.0, 10.31, 4.98], [9.94, 8.14, 7.89], [1.2, 8.06, 10.17], [3.2, 13.85, 9.5], [14.63, 13.99, 11.6], [0.08, 4.86, 7.47], [3.84, 5.41, 7.16], [13.81, 9.14, 1.97], [12.47, 2.35, 5.35], [12.5, 2.84, 9.48], [4.57, 8.27, 3.87], [13.0, 10.01, 10.31], [0.12, 4.96, 12.18], [5.7, 10.58, 12.49], [0.83, 1.95, 4.13], [10.14, 3.17, 14.38], [0.07, 13.22, 0.98], [3.58, 13.33, 13.54], [7.71, 9.2, 0.77], [1.83, 10.52, 14.55], [5.7, 4.71, 12.57], [2.71, 9.31, 6.98], [7.7, 6.07, 5.72], [6.45, 5.28, 1.93], [2.63, 3.94, 3.98], [10.46, 7.38, 3.3], [9.86, 9.3, 12.55], [14.32, 2.36, 12.81], [3.89, 0.95, 12.49], [12.57, 5.83, 11.64], [11.43, 12.1, 7.09], [8.23, 1.59, 13.17], [9.12, 5.74, 14.5]]}}, "density": {"method": "The volume that VASP's r²SCAN+rVV10 gave after the learned potential's quench.", "known_error": "It was about 4% under the measured density in 32 chalcogenide glasses and films.", "g_per_cm3": 4.86}, "thermal_conductivity": {"method": "Calculated by the harmonic theory of Allen and Feldman, in r²SCAN+rVV10 without spin, by our plane-wave PAW DFT code. That relaxed the cell's atoms again at its volume, to 0.003 eV/Å, and found its force constants by perturbation theory, at 300 eV and Γ. They were interpolated to 4×4×4 wavevectors. The long-ranged forces of the Born charges are left out in this cell, where the filled and empty levels at that k-point, which may be a defect's, lie within 0.5 eV, and the levels there are smeared by 0.05 eV. A mode's diffusivity sums its couplings to the others by the heat flux, and we gave that sum's delta function a Gaussian's standard deviation of 0.34 meV, which is four spacings of the lower half of the modes. The modes have Bose–Einstein statistics, and the structure is frozen at every temperature. Anharmonicity, the long free paths of sound waves, any electrons' heat and a film's interfaces are left out.", "known_error": "It usually reads low, and it failed its check on changes. For about 35 chalcogenide glasses and films at room temperature, it gave a median of about 0.75 of the measured value, and 0.6 to 1.15 for eight in ten. Most bulk selenides read about 0.7, as did Ge₂Sb₂Te₅, the best-measured film, while one laboratory's films and two Te-rich glasses mostly read high. It followed the changes among bulk Ge–Ga–Se glasses, but among like tellurides it did worse than assuming none. Other temperatures are unchecked, and many such glasses soften or crystallise below 600 K.", "at_300_k_w_per_m_k": 0.131, "along_x_y_and_z_at_300_k_w_per_m_k": [0.144, 0.125, 0.123], "by_temperature_w_per_m_k": {"100 K": 0.123, "150 K": 0.127, "200 K": 0.129, "250 K": 0.13, "300 K": 0.131, "400 K": 0.131, "500 K": 0.132, "600 K": 0.132}}, "run_times": ["r²SCAN+rVV10 relaxation, perturbation theory and Allen–Feldman sums in our DFT code (100 atoms): 2,669 s on 16 vCPUs (AMD EPYC)."]}